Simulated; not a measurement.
{"formula": "NaLiLa2Ti4O12", "space_group": "P1", "property": "spin–orbit splittings at the band edges", "method": {"name": "r²SCAN with spin–orbit coupling", "program": "dft", "known_error": "In our tests on 11 semiconductors with no atom heavier than tellurium, r²SCAN's split-off energies were typically 5% under the measured ones (in Carrier and Wei, arXiv:cond-mat/0403409), while its gaps are usually too narrow, and its spin splittings have had only one test against measurement (Sakano et al., arXiv:1205.3005)."}, "notes": ["The bands, and so the gap, were made self-consistent with spin–orbit coupling, with no atom moved.", "Coordinates of k are in the reciprocal axes of the conventional cell.", "The remaining notes are on the crystal's structure and ground state.", "The gap in r²SCAN is typically 20 to 30% too narrow, by our tests."], "caution": "The crystal's structure or ground state is in some doubt; see the notes after the results.", "structure": {"cell": {"a": 5.407, "b": 5.407, "c": 7.918, "alpha": 89.48, "beta": 89.55, "gamma": 89.34}, "sites": [["Na", "1a", 0.003, -0.0038, 0.0017], ["Li", "1a", 0.0602, 0.0585, 0.5611], ["La", "1a", 0.5048, 0.4958, 0.9836], ["La", "1a", 0.525, 0.5155, 0.4784], ["Ti", "1a", 0.0125, 0.5193, 0.7358], ["Ti", "1a", 0.0154, 0.4965, 0.2398], ["Ti", "1a", 0.505, 0.0065, 0.2397], ["Ti", "1a", 0.5221, 0.0063, 0.7367], ["O", "1a", 0.0478, 0.441, 0.4681], ["O", "1a", 0.2398, 0.2277, 0.7563], ["O", "1a", 0.2462, 0.236, 0.1706], ["O", "1a", 0.2871, 0.7165, 0.2179], ["O", "1a", 0.3167, 0.7111, 0.72], ["O", "1a", 0.4517, 0.0372, 0.4681], ["O", "1a", 0.5605, 0.9662, 0.9641], ["O", "1a", 0.7244, 0.3042, 0.7196], ["O", "1a", 0.7274, 0.2762, 0.2174], ["O", "1a", 0.7644, 0.7537, 0.2567], ["O", "1a", 0.8064, 0.795, 0.666], ["O", "1a", 0.9771, 0.5516, 0.9639]], "relaxed_in": "r²SCAN", "starting_structure": "a calculated one from the Alexandria database"}, "values": {"r²SCAN_gap_without_the_coupling_eV": 2.69, "r²SCAN_gap_with_the_coupling_eV": 2.69, "valence_top_at": "zone-boundary point k = (0, 0, 0.5)", "conduction_bottom_at": "Γ", "valence_spin_splitting_meV": 0, "valence_spin_splitting_coefficient_α_eV_Å": "under 0.05", "conduction_spin_splitting_meV": 0, "conduction_spin_splitting_coefficient_α_eV_Å": "under 0.05"}, "ground_state": {"method": "r²SCAN", "program": "dft", "energy_above_hull_meV_per_atom": 31, "magnetic_order": "none"}, "notes_on_the_results": {"notes": ["Without the coupling, the conduction edge at Γ has three levels within 198 meV. With it, the second pair of levels there lies 97 meV higher than the first, and the third 200 meV higher. The closest fit to one threefold level has a split-off energy of 19 meV. That doesn't count as a value, since they may be unrelated f levels of La.", "Without the coupling, the valence edge isn't a threefold level that lies clear of the other bands, so it gets no split-off energy.", "Spins at the valence edge: the band's two branches lie within 1 meV of each other. Near the zone-boundary point k = (0, 0, 0.5) they have no splitting that is linear in k, or one with a coefficient under 0.05 eV Å. The fit gives about 0.007, which is too small to be resolved here.", "Spins at the conduction edge: the band's two branches lie within 1 meV of each other. Near Γ they have no splitting that is linear in k, or one with a coefficient under 0.05 eV Å. The fit gives about 0.022, which is too small to be resolved here.", "The remaining notes are on the crystal's structure and ground state.", "The crystal's structure is within 0.1 Å of space group Cm.", "Learned potentials relaxed some other structures of this formula and put them higher, and DFT didn't calculate them, so one may still be lower."]}, "run_times": {"this_property": ["r²SCAN+SOC single point with band energies (20 atoms, 36 k-points, with a search for the band edges over many further k-points): 2.1 min on 16 vCPUs (Intel Xeon)."]}}